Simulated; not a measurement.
{"formula": "Lu2V2O7", "space_group": "Fd-3m", "property": "electric field gradients and quadrupole couplings", "method": {"name": "r²SCAN+U (U = 1 eV on V)", "program": "dft", "known_error": "In our tests on 74 crystals, none a known magnet or with a U, 83 quadrupole couplings lay typically 10% from the measured ones, but small ones can be far off, and in four salts with nearly degenerate d orbitals Fe's Mössbauer splittings were mostly 1.6 to 3 times too large."}, "notes": ["The gradients are for atoms at rest. Vzz is the tensor's principal value of largest size. A coupling is the size of eQVzz/h, for the isotope's tabulated quadrupole moment Q (Stone, IAEA, INDC(NDS)-0833, 2021). A site's number counts its element's sites in the structure's order.", "Spin–orbit coupling is left out, which can move the gradients at and beside Lu. In our tests it moved some heavy elements' by next to nothing, and Bi's in Bi₂Se₃ by over half.", "The gradients are those of the magnetic state, whose order, uneven filling of the orbitals or slight distortion can give a site a gradient or an asymmetry that the structure's symmetry forbids. Where it makes a site's atoms differ, the largest is given. An NQR line leaves out the hyperfine field of that order, which would split it.", "The remaining notes are on the crystal's structure and ground state.", "r²SCAN+U can choose the wrong magnetic order, or give one to a crystal that really has none.", "A U can give moments to a compound with one d electron that really has none, as it does the metal SrVO₃, and VO₂, whose ions really pair."], "caution": "The crystal's structure or ground state is in some doubt; see the notes after the results.", "values": {"sites": {"Lu": {"Vzz_1e21_V_per_m2": -30.3, "asymmetry": 0.0, "isotope": "175Lu", "quadrupole_coupling_size_MHz": 2558, "highest_NQR_line_MHz": 548}, "V": {"Vzz_1e21_V_per_m2": -6.6, "asymmetry": 0.0, "Vzz_axis": "along ⟨111⟩", "isotope": "51V", "quadrupole_coupling_size_MHz": 8.3, "highest_NQR_line_MHz": 1.78}, "O1": {"Vzz_1e21_V_per_m2": 0.0}, "O2": {"Vzz_1e21_V_per_m2": 1.87, "asymmetry": 0.07, "isotope": "17O", "quadrupole_coupling_size_MHz": 1.16, "highest_NQR_line_MHz": 0.346}}}, "structure": {"origin_choice": 2, "cell": {"a": 9.905}, "sites": [["Lu", "16c", 0, 0, 0], ["V", "16d", 0.5, 0.5, 0.5], ["O", "8a", 0.125, 0.125, 0.125], ["O", "48f", 0.4178, 0.125, 0.125]], "relaxed_in": "r²SCAN+U (U = 1 eV on V)", "starting_structure": "a calculated one from the Materials Project"}, "ground_state": {"method": "r²SCAN+U", "program": "dft", "energy_above_hull_meV_per_atom": 35, "magnetic_order": "ferromagnetic"}, "notes_on_the_results": {"notes": ["By Löwdin's projections, V's d orbitals hold 3.09 electrons, and dxy + dx²−y² − (dxz + dyz)/2 − dz² is −0.60, with z along the axis of Vzz. These counts move charge from anions to cations, so they compare only between sites with like neighbours, and to about 0.03 electron. A positive imbalance makes Vzz more positive, but uneven p orbitals, which aren't counted, often outweigh it.", "The remaining notes are on the crystal's structure and ground state.", "The electrons with a U may settle in several states, and this is the lowest that a search found in this cell."]}, "run_times": {"this_property": ["r²SCAN+U single point with electric field gradients (22 atoms, 6×6×6 k-mesh, spin-polarised): 52 s on 4 vCPUs (Intel Xeon).", "r²SCAN+U single point (22 atoms, 6×6×6 k-mesh, spin-polarised): 70 s on 4 vCPUs (Intel Xeon).", "Together these used 8.1 vCPU-minutes."]}}